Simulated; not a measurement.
{"formula": "TiIr2", "space_group": "Cmmm", "property": "relaxed structure and formation energy", "method": {"name": "r²SCAN", "program": "dft", "known_error": "On alloys and other crystals with few anions or none in our tests, it missed measured formation enthalpies by 0.05 eV per atom and volumes by 1.5% on average. Its competing phases and elements may have used one too. Put on one zero, their energies agreed within 0.13 meV per atom in nine of ten, but about one magnetic run in fifty ended in another state."}, "notes": ["A learned potential took the relaxation's first steps, and DFT finished it. No distortion of lower symmetry was looked for, except any that an order of spins or orbitals brings, so the crystal may be unstable against one.", "The values with spin–orbit coupling rest on a further run, with no atom moved. All the others leave it out.", "The hull is built from a list of measured and predicted phases of these elements, in the same method. Most of those were relaxed by a learned potential and then loosely by DFT, which in a few left the potential's cell as it was.", "In our tests the cohesive energies of 22 transition metals missed by 0.4 eV per atom on average, and a compound carries its elements' errors in proportion.", "The states at the Fermi level are averaged over about 0.1 eV.", "A label such as Ir1 counts that element's sites, in the structure's order.", "The formation energy is relative to ω-Ti (lower in r²SCAN than its usual form) and fcc Ir."], "values": {"formation_energy_eV_per_atom": -0.853, "energy_above_hull_meV_per_atom": 1, "cohesive_energy_eV_per_atom": 7.16, "band_gap_eV": 0.0, "states_at_fermi_level_per_eV_per_atom": 0.56, "unenhanced_sommerfeld_coefficient_mJ_per_K2_per_mol_of_atoms": 1.31, "density_g_per_cm3": 16.49, "volume_Å3_per_atom": 14.51, "magnetic_order": "none", "formation_energy_with_spin_orbit_eV_per_atom": -0.847, "band_gap_with_spin_orbit_eV": 0.0, "states_at_fermi_level_with_spin_orbit_per_eV_per_atom": 0.58, "dimensions_of_bonding": 3, "is_polar": false, "nearest_neighbours_Å": {"Ti–Ir": 2.65}, "neighbours": {"Ti": "10 Ir at 2.65 to 2.84 Å and 2 Ti at 2.96 Å [cuboctahedron]", "Ir1": "4 Ti at 2.68 Å and 8 Ir (4 at 2.71 and 4 at 2.73 Å) [cuboctahedron]", "Ir2": "4 Ti at 2.65 Å and 8 Ir (4 at 2.71 and 4 at 2.76 Å) [cuboctahedron]", "Ir3": "6 Ti (4 at 2.71 and 2 at 2.84 Å) and 6 Ir (2 at 2.73, 2 at 2.76 and 2 at 2.78 Å) [cuboctahedron]"}, "lowest_mixture_of_other_formulas": [{"formula": "Ti3Ir5", "space_group": "Cmmm", "share_of_atoms": 0.667, "formation_energy_eV_per_atom": -0.89, "structure_is_from": "Alexandria"}, {"formula": "TiIr3", "space_group": "Pm-3m", "share_of_atoms": 0.333, "formation_energy_eV_per_atom": -0.782, "structure_is_from": "the Materials Project"}], "energy_above_that_mixture_meV_per_atom": 1}, "structure": {"cell": {"a": 3.867, "b": 11.888, "c": 3.788}, "sites": [["Ti", "4i", 0, 0.3441, 0], ["Ir", "2a", 0, 0, 0], ["Ir", "2c", 0.5, 0, 0.5], ["Ir", "4j", 0, 0.1658, 0.5]], "relaxed_in": "r²SCAN", "before_relaxation": {"source": "a guess, made by putting other elements into another crystal's structure, and relaxing or resizing it with learned potentials", "space_group": "Cmmm", "cell": {"a": 3.915, "b": 11.983, "c": 3.721}, "sites": [["Ti", "4i", 0, 0.3452, 0], ["Ir", "2a", 0, 0, 0], ["Ir", "2c", 0.5, 0, 0.5], ["Ir", "4j", 0, 0.1675, 0.5]]}}, "notes_on_the_results": {"notes": ["Another structure of this formula, one from Alexandria in space group C2/m, lies 42 meV per atom above the crystal.", "The relaxed crystal is itself among the listed phases, one built by analogy with a form of TaIr₂.", "No lower state came from starting with parallel spins."]}, "run_times": {"relaxation_and_ground_state": ["The learned potential PET-MAD, first guess at the structure, which DFT may not use (6 atoms): 21 s on 4 vCPUs (AMD EPYC).", "r²SCAN single point, 5 runs (6 atoms): from 7 s (405 k-points, light settings) to 30 s (972 k-points) on 4 vCPUs, summing to 82 s.", "r²SCAN relaxation (6 atoms, 400 k-points, 5 steps): 13 s on 4 vCPUs (AMD EPYC).", "r²SCAN single point with band energies (6 atoms, 480 k-points, bands at 375 k-points): 9 s on 16 vCPUs (AMD EPYC).", "r²SCAN single point with density of states (6 atoms, 256 k-points, 2,048-point k-mesh for the density of states): 13 s on 4 vCPUs (AMD EPYC).", "r²SCAN+SOC single point with density of states (6 atoms, 256 k-points, 2,048-point k-mesh for the density of states): 18 s on 16 vCPUs (AMD EPYC).", "Together these used 16 vCPU-minutes."]}}